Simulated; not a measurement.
{"formula": "Bi2CdPtO6", "space_group": "R3", "property": "refractive index and optical absorption", "method": {"name": "r²SCAN by independent particles, moved to HSE06's gap, without excitons, local fields, phonons or spin–orbit coupling", "program": "dft", "known_error": "In our tests on 54 crystals with direct gaps over 1.2 eV, it missed the refractive index measured below the gap by 3% on average, while Abbe numbers were about a quarter too high, and absorption near the edge was often only half the measured."}, "notes": ["If p, d or f levels of Bi and Pt form a band edge, spin–orbit coupling mixes them, which can brighten a weak or forbidden transition, though not one that parity forbids.", "The onsets share the error of HSE06's gap. We have no test on such crystals, and in our tests on nine compounds of Pd, Pt or Ir without moments, none an oxide, fluoride or chloride, HSE06 missed the measured gap by 0.3 eV on average, either way.", "Coordinates of k are in the reciprocal axes of the conventional cell.", "The remaining notes are on the crystal's structure and ground state.", "The gap of an oxide of Zn, Cd, In or tetravalent Sn in r²SCAN is often half the real one."], "caution": "Some of these results are doubtful; see the notes after them.", "values": {"refractive_index_at_long_wavelengths": 2.54, "electronic_permittivity": 6.45, "refractive_index_at_589_nm": 2.76, "refractive_index_at_589_nm_by_polarisation": {"across c": 2.79, "along c": 2.69}, "birefringence_at_long_wavelengths": 0.065, "birefringence_at_589_nm": 0.093, "abbe_number": null, "onset_of_direct_absorption_at_1_per_μm_eV": 2.23, "onset_above_band_gap_eV": 0.09, "onset_of_direct_absorption_at_10_per_μm_eV": 2.93, "direct_absorption_at_589_nm_per_μm": 0, "efficiency_of_an_ideal_solar_cell_0.5_μm_thick_by_direct_absorption_percent": 16.4}, "structure": {"cell": {"a": 5.821, "c": 14.244}, "sites": [["Bi", "3a", 0, 0, 0], ["Bi", "3a", 0, 0, 0.4906], ["Cd", "3a", 0, 0, 0.2251], ["Pt", "3a", 0, 0, 0.7058], ["O", "9b", 0.0785, 0.3423, 0.776], ["O", "9b", 0.0939, 0.7073, 0.2821]], "relaxed_in": "r²SCAN", "starting_structure": "a calculated one from the Alexandria database"}, "ground_state": {"method": "r²SCAN", "program": "dft", "energy_above_hull_meV_per_atom": 60, "magnetic_order": "none"}, "notes_on_the_results": {"notes": ["Every transition is moved up by 0.89 eV, which makes the least direct gap 2.14 eV, as in HSE06. That is also its band gap.", "The transition across r²SCAN's least direct gap, at the zone-boundary point k = (0, 0.5, 1), is weak: its Kane energy 2|p|²/m is 0.07 eV, as a mean over polarisations. The first transition at that point whose mean Kane energy is 1 eV or more lies 2.32 eV higher.", "The polarisations' onsets lie close together: their spread, from where one reaches 1 per μm to where all do, is 0.01 eV.", "Up to 9 eV, the mean ε₂, smoothed by 0.1 eV, has peaks of 2.3 at 3.1 eV, 7.2 at 5.0 eV and 9.5 at 6.2 eV.", "The mean index rises by 0.1709 from 656 to 486 nm, for an Abbe number of 10.3, which doesn't count, since the crystal absorbs at or near those wavelengths.", "Sunlight (AM1.5G) offers 11.7 mA/cm² above the band gap of 2.14 eV, of which a film 500 nm thick on a mirror, with no reflection at its front, absorbs 9.7. With only the radiative loss of a perfect absorber with that gap, a film's efficiency would be 16.4%.", "Spin–orbit coupling, which is left out, narrows the least direct gap by 0.05 eV, and may move the onsets by as much. The absorption at 589 nm could then be much stronger."]}, "run_times": {"this_property": ["HSE06 single point with band energies (10 atoms, 5×5×5 k-mesh, bands at 3 k-points): 19 s on 16 vCPUs (AMD EPYC).", "r²SCAN single point with independent-particle optics (10 atoms, 5×5×5 k-mesh, 88 bands, k·p interpolation between the k-points): 58 s on 4 vCPUs (Intel Xeon).", "r²SCAN single point with independent-particle optics (10 atoms, 5×5×5 k-mesh, 1 k-point for the optics, 19 empty bands): 25 s on 4 vCPUs (Intel Xeon).", "Together these used 11 vCPU-minutes."]}}